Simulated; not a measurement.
{"formula": "Ba2Sn3O8", "space_group": "C2/m", "property": "doping limits", "method": {"name": "r²SCAN supercells of the charged native defects, at one k-point, corrected for their size, and set against HSE06's band edges", "program": "VASP 6.6.1, with our DFT code for the band edges and the permittivity, and pydefect 0.10.1 for the correction", "known_error": "Where two crystals' limits differed by 0.75 eV or more, the one with the lower value had reached the higher measured carrier density in 26 of 26 p-type pairs, mostly against three oxides, and 36 of 47 n-type ones, and in wide gaps the limits can be too hopeful by 0.7 eV or more."}, "notes": ["The limits are from vacancies of Ba, Sn and O; interstitial Ba, Sn and O; the antisites O on Ba, O on Sn, Ba on O, Sn on O, Sn on Ba and Ba on Sn. Net charges are in brackets, with any spin. With its electrons paired, each is taken at its usual charges, or, if it has none, at growing charges of both signs, up to one that is too great for it, and beyond 4 only as far as its ions' full charges lead. Unpaired electrons are tried where one of those states has a level for them. A listed state needn't be the defect's stable one anywhere in the gap, and at a high charge may include carriers that the host traps beside it. The supercell has 65 atoms, and its images lie 10.2 Å apart. There, at one mean-value k-point, away from Γ, VASP relaxed 112 defect structures with PBEsol, and then, with r²SCAN, each defect's best at each charge that it held. A relaxation stops, often at its first step in the second functional, once it is predicted to gain under 4 meV more in the first or 8 meV in the second, and that gain is counted. One that runs out of steps may have up to 50 meV left. The size correction (after Kumagai and Oba) uses a static permittivity of 9.3 to 10.4 by axis.", "A limit is the Fermi level at which the first of these native defects costs nothing, and says nothing of whether a dopant dissolves or is shallow.", "The remaining notes are on the crystal's structure and ground state.", "The gap in r²SCAN is typically 20 to 30% too narrow, by our tests."], "caution": "Some of these results are doubtful; see the notes after them.", "structure": {"cell": {"a": 12.628, "b": 6.49, "c": 5.475, "beta": 110.01}, "sites": [["Ba", "4i", 0.2822, 0, 0.832], ["Sn", "2a", 0, 0, 0], ["Sn", "4h", 0, 0.2594, 0.5], ["O", "4i", 0.0914, 0, 0.4031], ["O", "4i", 0.3966, 0, 0.5215], ["O", "8j", 0.0929, 0.2169, 0.8853]], "relaxed_in": "r²SCAN", "starting_structure": "a calculated one, made by putting other elements into a structure from the Materials Project or the Crystallography Open Database and relaxing it with the learned potential PET-OMat"}, "values": {"host_band_gap_eV": 3.87, "p_type_limit_above_valence_band_eV": 0.96, "n_type_limit_below_conduction_band_eV": -0.49, "growth_for_these_limits": "the best for each doping"}, "ground_state": {"method": "r²SCAN", "program": "our DFT code", "energy_above_hull_meV_per_atom": 46, "magnetic_order": "none"}, "notes_on_the_results": {"notes": ["Aligned by the mean electrostatic potential, HSE06's valence-band top lies 0.79 eV below r²SCAN's, and its conduction-band bottom 0.24 eV above r²SCAN's, whose gap is 2.83 eV with the supercell's settings. These values leave out spin–orbit coupling, which hardly changes the ground state's gap. The chemical potentials are bounded by the crystal's competing phases, calculated in our DFT code with r²SCAN at 0 K, and by O₂ at 1000 K and 1 bar, with free energies from CODATA and the NIST-JANAF tables. Any lower form of its own formula is ignored. These energies put the crystal 46 meV per atom above its competing phases of other formulas, so it is taken as level with them, which narrows the chemical potentials' range or fixes them.", "p-type limit: 0.96 eV, counted from the valence-band top into the gap. With the Fermi level there, interstitial Sn (4+) costs nothing. This is with chemical potentials, counted from the elements at 0 K, of −5.61 eV for Ba, −3.41 eV for Sn and −1.10 eV for O, in equilibrium with O₂ gas at 1000 K and 1 bar, solid SnO₂ from the Materials Project and solid BaSnO₃ from the Materials Project.", "In that growth, with the Fermi level at the valence-band top, the formation energies, in the order in which the donors would pin it, are −3.84 eV for interstitial Sn (4+), −1.67 eV for the O vacancy (2+), −1.55 eV for Sn on Ba (2+), −0.88 eV for interstitial Sn (3+, spin 1/2), −1.68 eV for Sn on O (6+), −1.24 eV for Sn on O (5+, spin 1/2), −0.83 eV for Ba on O (4+), −0.67 eV for Sn on O (4+), 0.21 eV for Sn on Ba (+, spin 1/2), 0.57 eV for interstitial Ba (2+), 1.31 eV for Ba on O (3+, spin 1/2), 1.83 eV for Sn on O (3+, spin 1/2), 0.70 eV for the O vacancy (+, spin 1/2), 1.65 eV for interstitial Sn (2+), 3.24 eV for Ba on O (2+), 3.95 eV for O on Ba (2+), 4.16 eV for Sn on O (2+), 4.82 eV for O on Sn (2+, spin 1), 4.13 eV for O on Ba (+, spin 1/2) and 5.70 eV for O on Sn (+, spin 1/2). Interstitial Sn (4+) has 6 O at 2.08 to 2.11 Å.", "n-type limit: −0.49 eV, counted from the conduction-band bottom into the gap, and so inside the band. Only with the Fermi level there would the Ba vacancy (2−) cost nothing. In a gap this wide, the error in that edge leaves it open whether n-type doping is hindered. This is with chemical potentials, counted from the elements at 0 K, of −3.90 eV for Ba, 0.00 eV for Sn and −2.80 eV for O, in equilibrium with elemental Sn, solid SnO₂ from the Materials Project and solid BaSnO₃ from the Materials Project.", "In that growth, with the Fermi level at the conduction-band bottom, the formation energies, in the order in which the acceptors would pin it, are 0.98 eV for the Ba vacancy (2−), 2.87 eV for the Sn vacancy (4−), 2.18 eV for Ba on Sn (2−), 6.61 eV for O on Sn (6−), 4.50 eV for O on Ba (4−), 5.97 eV for O on Sn (5−, spin 1/2), 2.46 eV for interstitial O (2−), 4.26 eV for the Sn vacancy (3−, spin 1/2), 6.18 eV for O on Sn (4−), 4.69 eV for O on Ba (3−, spin 1/2), 4.34 eV for Sn on O (2−), 6.71 eV for O on Sn (3−, spin 1/2), 5.67 eV for O on Ba (2−), 3.42 eV for interstitial O (−, spin 1/2), 3.70 eV for Sn on O (−, spin 1/2), 7.94 eV for O on Sn (2−), 4.32 eV for the Ba vacancy (−, spin 1/2), 4.46 eV for Ba on Sn (−, spin 1/2), 6.46 eV for O on Ba (−, spin 1/2) and 9.95 eV for O on Sn (−, spin 1/2). Where a defect costs more at a greater charge, by these energies it never takes that charge with the Fermi level in the gap. Around the Ba vacancy (2−), its 6 nearest O (at first 2.57 to 2.87 Å away) move by up to 0.3 Å outwards.", "HSE06 often falls short in a gap this wide. DD-RSH-CAM, a hybrid whose exact exchange follows the crystal's screening in r²SCAN, puts the band edges 5.5 eV apart, by our DFT code and without spin–orbit coupling. In oxides that is often 0.5 eV or more too wide. With its edges in place of HSE06's, the same defects would give a p-type limit of 2.17 eV and an n-type limit of −0.04 eV. In our tests on four oxides and nitrides, published n-type limits lay within about 0.2 eV of DD-RSH-CAM's, and three p-type ones between the two hybrids'.", "O on Ba (4+), O on Ba (3+), O on Sn (4+) and O on Sn (3+) are left out, since each doesn't hold that charge here, and takes electrons from the valence band or from distant atoms. Ba on O (2−), Ba on O (−), Sn on O (4−) and Sn on O (3−) are left out, since each doesn't hold that charge here, and gives electrons to the conduction band or to distant atoms. Whether a defect holds a charge was tested only in PBEsol or r²SCAN, so a state that is left out might be held with the Fermi level between r²SCAN's band edge and HSE06's. The n-type limit lies beyond r²SCAN's own band edge, so such a state could pin the Fermi level sooner. A hole or an electron in a wide orbital that is made of a band's own states is taken to move with that band's edge from r²SCAN to HSE06. The formation energies above include that change, which is 0.24 eV for interstitial Sn (3+, spin 1/2) and 0.79 eV for the Ba vacancy (−, spin 1/2)."]}, "run_times": {"this_property": ["Our DFT code, r²SCAN single point (13 atoms, 48 k-points): 6 s on 4 vCPUs (AMD EPYC 9R45).", "Our DFT code, HSE06 single point with band energies (13 atoms, 48 k-points, bands at 3 k-points): 82 s on 16 vCPUs (AMD EPYC).", "Our DFT code, r²SCAN single point with band energies (13 atoms, 100 k-points, bands at 4 k-points): 16 s on 4 vCPUs (AMD EPYC).", "Our DFT code, r²SCAN DFPT Γ-point phonons, permittivity and Born charges with their ground state (13 atoms, 48 k-points, further k-points of its own for the field's response): 29 s on 16 vCPUs (AMD EPYC).", "pydefect, finite-size charge corrections, 154 runs: 1 to 3 s each on 4 vCPUs, summing to 5.8 min.", "Our DFT code, r²SCAN DFPT permittivity and Born charges with their ground state (13 atoms, 48 k-points, further k-points of its own for the field's response): 17 s on 4 vCPUs (AMD EPYC 9R45).", "Our DFT code, RPA@r²SCAN dielectric matrix at one q-point with its ground state (13 atoms, 4 k-points, 879 empty bands, 150 eV screening cutoff): 28 s on 16 vCPUs (AMD EPYC).", "Our DFT code, DD-RSH-CAM single point (13 atoms, 48 k-points): 66 s on 16 vCPUs (AMD EPYC).", "Our DFT code, DD-RSH-CAM's screened stand-in single point with band energies (13 atoms, 48 k-points, bands at 3 k-points): 2.7 min on 16 vCPUs (AMD EPYC).", "Its runs, timed or not, include those on the perfect crystal, and any on an element, but not those behind its hull of competing phases."]}}